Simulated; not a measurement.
{"material": "amorphous Ta₀.₉Sm₀.₁O₂.₄ on monolayer WS₂", "family": "amorphous insulators on monolayer channels", "design": {"channel": "WS2", "host": "Ta", "guest": "Sm", "share": 0.1, "nitrogen": 0}, "what": "band alignment of amorphous Ta₀.₉Sm₀.₁O₂.₄ and monolayer WS₂, as the mean of 16 stacks", "method": "A stack is periodic, with one perfect trigonal prismatic sheet of 12 formula units between the two faces of a film of the insulator. The film was melted and quenched alone by the learned potential PET-MAD, with every mass set to 25 u, and four hydrogens on each face, which extra anions balance (two H₂O in an oxide). Restraints kept it within 21 Å, the anions apart, and each hydrogen on an anion near its face. That potential, with D3's dispersion, laid the sheet on the film and set the stack's height. Then r²SCAN+rVV10 relaxed its atoms for up to about eight steps at Γ, and r²SCAN at one other k-point lined up the sheet and the film's middle by the potentials at their atoms. The insulator's edges are medians over 6 cells of the glass alone, which PET-MAD quenched and r²SCAN relaxed. They are from PBE0 with 1/ε∞ of exact exchange, in one snapshot of PET-MAD's zero-point and 300 K vibrations. The sheet is cut from the 2H crystal, as r²SCAN+rVV10 relaxes that. Its edges are the free sheet's in HSE06, each moved as spin–orbit coupling moves r²SCAN's. The code is our DFT code, but for the crystal, the spin–orbit shifts and the glass's ε∞, which are VASP's. The optical permittivity is from r²SCAN in VASP.", "check_against_measurements": {"summary": "This method failed its check, against 20 barriers for holes by photoemission on MoS₂ and WS₂ of one or more layers. A change of insulator was 1.31 eV off (root mean square), where 0.5 was allowed and predicting no change gives 1.28. The values were 1.0 eV off, and the worst, one each of TiO₂ and ZnO, 2.5 eV. Three changes of channel on silica were 0.95 eV off, against 0.57. Six conduction edges by internal photoemission were from 0.4 eV too low to 1.4 eV too high. These figures are from before hydrogen was tethered to the anions in the melt. The channel's gap, which the barrier for electrons subtracts, is unchecked, as are the density, the permittivity and the bonds.", "properties": {}}, "known_limit": "Where our DFT code holds a lanthanide's 4f shell in the core, it uses pslibrary's PAW files with an added f projector. That projector was set by agreement with VASP, so a repeat in VASP isn't wholly independent.", "caveats": ["The barriers rest on the dipoles of the film's faces, which the potential and the assumed amount of hydrogen set, and the standard errors leave that out. The potential feels no long-range field, and nothing keeps a film unpolarised. So a stack's barriers are for the film's middle, between faces whose own can differ by 2 eV. An insulator that is grown on a sheet may meet it quite differently, and its screening of the sheet's gap isn't included.", "A stack has a gap if r²SCAN gives it over 0.3 eV at its one k-point. The others are averaged in, and the mean is unsound if they are the majority.", "The learned potential treated Sm as Y. DFT has Sm with its 4f shell in the core, so the edges leave out any 4f levels.", "By our own rule, a cell is partly crystallised if its cations' strongest Bragg peak is over half a perfect crystal's. Glassy ones have 0.15 to 0.4 of it, and some lie between.", "The hybrid's gaps of these glasses can miss those of real films by about 2 eV either way. Silica's is 9.9 eV against a measured 8.9 (Afanas'ev and Stesmans, 2000).", "The quick quench leaves defects in some films, such as molecules of water, or silicon with under four anions."], "percent_of_stacks_with_a_gap": 100.0, "channel_gap_ev": 2.09, "values": {"electron_barrier_ev": 0.81, "hole_barrier_ev": 2.774, "insulator_gap_ev": 5.673, "density_g_cm3": 6.884, "optical_permittivity": 3.879}, "standard_errors_of_sampling": {"electron_barrier_ev": 0.088, "hole_barrier_ev": 0.09, "insulator_gap_ev": 0.068, "density_g_cm3": 0.061, "optical_permittivity": 0.029}, "standard_deviation_between_stacks_ev": 0.286, "with_the_glass_edges_from": {"r2scan": {"electron_barrier_ev": 0.146, "hole_barrier_ev": 1.813}, "hse06": {"electron_barrier_ev": 0.531, "hole_barrier_ev": 2.482}, "dielectric_dependent_pbe0_at_rest": {"electron_barrier_ev": 0.935, "hole_barrier_ev": 2.938}}, "partly_crystallised_but_counted_with_the_rest": {"stacks": "0 of 16", "cells_of_the_glass": "0 of 6"}, "estimate_for_four_sheets": {"how": "No such stack was calculated. Four free sheets' edges are placed by the potentials at their outermost sheet's atoms, in the monolayer's line-up. They are from a 6×6 k-mesh, which can widen the gap by about 0.1 eV.", "electron_barrier_ev": 0.845, "hole_barrier_ev": 3.155, "channel_gap_ev": 1.674}, "definitions": "The barrier for holes is the channel's valence edge less the insulator's, and that for electrons is the insulator's conduction edge less the channel's. By our own rule, the glass's valence edge passes over one filled level for every 20 anions, which in oxides usually puts it 0.2 to 0.7 eV under the highest, and with nitrogen can put it further. Its conduction edge passes over up to as many empty levels that are spread over fewer than ten atoms.", "run_times": ["r²SCAN and HSE06 on the channel in our DFT code, 2 runs (3 to 12 atoms): 22 to 28 s each on 16 vCPUs (AMD EPYC, Intel Xeon).", "melt, quench and vibrations of the glass with PET-MAD, 6 runs (102 atoms): 1,715 to 2,418 s each on 4 vCPUs (AMD EPYC).", "r²SCAN relaxation of the glass in our DFT code, 6 runs (102 atoms): 250 to 516 s each on 16 vCPUs (AMD EPYC, Intel Xeon).", "levels of the glass in our DFT code, once with HSE06 and twice with dielectric-dependent PBE0, 6 runs (102 atoms): 305 to 469 s each on 16 vCPUs (AMD EPYC, Intel Xeon).", "melt and quench of the film with PET-MAD, 16 runs (114 atoms): 1,420 to 2,032 s each on 4 vCPUs (AMD EPYC).", "relaxation of the sheet on the film with PET-MAD and D3, 16 runs (150 atoms): 316 to 597 s each on 4 vCPUs (AMD EPYC).", "r²SCAN+rVV10 relaxation of the stack in our DFT code, 16 runs (150 atoms): 61 to 243 s each on 16 vCPUs (AMD EPYC, Intel Xeon)."]}